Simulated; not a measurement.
{"title": "Selective deposition: binding and first reactions of MoO₂Br₂ [dibromodioxomolybdenum] on bare Co(0001)", "notation": "A star marks what is bound to the surface.", "series": [{"series": "Selective deposition: MoO₂Br₂ [dibromodioxomolybdenum] on each surface", "what_changes": "the surface"}, {"series": "Selective deposition: each precursor on bare Co(0001)", "what_changes": "the precursor"}], "method": {"slab": "The slab was cut from the bulk crystal, with 4 atomic layers. The lowest 2 are held at the bulk's places. For this record DFT relaxed all but the 32 held atoms of the slab's 64 (Co₆₄), in a periodic cell of 9.85 by 9.85 Å at 120° (0.84 nm²) that is 25 Å high.", "dft": "Plane-wave PAW DFT in our DFT code, with a cutoff of 540 eV (around which the plane waves fade out), a 3×3 mesh of k-points shifted from Γ by 0.5 and 0.5 of a step, Gaussian smearing of 0.2 eV and a dipole correction. Each gas is one molecule in a box, at the same cutoff. Structures were converged on r²SCAN+rVV10's own forces, to 0.03 eV/Å unless a doubt says otherwise, by our optimiser, in which a learned potential only chooses the next point. Each energy is then a single point with a search for lower electronic states, magnetic ones included. That search keeps the slab's magnetic order.", "search_for_poses": "Poses of the whole molecule were proposed by the learned potential PET-MAD-S 1.6.0, the learned potential PET-OMat-S 1.0.0 and another learned potential, from 288 starts and by brief heating. DFT relaxed 6 of the lowest. The bound state is the lowest that stayed whole, of those and of the reactions' own starts, and a lower one may exist.", "search_for_reactions": "The sorts of reaction were chosen by rule, from the molecule's groups and the face's sites. Each was searched with the potential PET-MAD (PET-MAD-S 1.6, learned from r²SCAN without spin), with D3(BJ) added, from many docked starts at a few sites of each kind and from the lowest poses, by climbing from half-made bonds and by driving them. DFT followed the likeliest paths of the likeliest sorts, going by their tops and by how firmly their products are held. A product is its own path's, where one was joined, and a lower one may lie at another site. A saddle has a negative curvature in DFT, and was followed down on both sides. No barrier was searched for between the gas, the bound state and a path's own start. A lower path, or another reaction altogether, may exist.", "warnings": "The optimiser's points go through the program's interface for dynamics, which can warn of a trajectory's energy whenever the search jumps to an unrelated structure. A real change of electronic state at a given structure shows against its single point, and is then listed as a doubt.", "states": "All of these are r²SCAN+rVV10's, unless a key names another method. An atom's number is its place in the cell, and a bonded neighbour is any atom within about 1.3 times the sum of the covalent radii, which at a saddle can be a mere contact. Energies count from the surface before the step, with any arriving gas far away. An imaginary wavenumber is from DFT's curvature along a direction that the optimiser's model gave, so its size is a lower limit. Atoms' moments are Hirshfeld's. Where a molecule has no bound empty level, its LUMO is a state of its box. A d band's centre is taken from 10 eV below the Fermi level to 5 eV above. The dipole is the whole cell's, and is positive where its positive end is on top. Lists of vibrations hold the other atoms still, and so can give a smaller imaginary one. Positions are those of the molecule and the atoms that hold it, with the vacuum along +z."}, "known_errors": ["This method's transition states missed our check against measurements: r²SCAN+rVV10 put 18 of 19, mostly of small molecules on silicon and metals, lower against the gas than experiments do, and was off by 0.38 eV on average (76% of their mean size, or 3.7 decades in a rate at 250 °C), and rev-vdW-DF2 by 0.30 eV (59%). A second check judged r²SCAN+rVV10's mean errors by pass marks that we fixed beforehand. Its measurements are mostly of small molecules, and its desorptions mostly of weakly bound ones, near 200 K. The 55 free-energy barriers to desorption from metals were 22% off, mostly too high, which passes, but is no better than guessing one value for all (rev-vdW-DF2 was 30% off, mostly too low, and misses). Without Au and Ag r²SCAN+rVV10's error is 32%, which would miss. The 31 on bare oxides and graphite were 18% off, which passes (rev-vdW-DF2 was 29% off, and misses). The 20 prefactors of desorption were 1.5 decades off, mostly too high, which only just passes, but is no better than guessing one value for all. The 16 free-energy barriers to a first reaction on metals were 26% off, mostly too low, which misses (rev-vdW-DF2 was 26% off, mostly too low, and misses). The 14 free-energy barriers to a layer's decomposition on metals were 51% off, mostly too high, which misses, and is no better than guessing one value for all (rev-vdW-DF2 was 50% off, and misses). The worst was four times too high, in a perfect layer that left its fragments no free site, and 3 more layers gave no value. The 10 chances that a precursor reacts at a collision were 4.2 decades off, too high in 8, which misses, and is no better than guessing one value for all (rev-vdW-DF2 was 4.0 decades off, too high in 8, and misses). About half of those references are our estimates from the dose that saturates a face, whereas the calculation is for its best site. The 12 chances that H₂ or CH₄ reacts at a collision with a metal were 1.6 decades off, too high in 12, which passes (rev-vdW-DF2 was 1.0 decades off, too high in 10, and passes). The 43 full layers' densities were 27% off, which misses. On metals the outcome was right for 42 of 43 molecules that react on heating, and 18 of 27 that leave whole, which misses. Another 5 of its slowest cases hadn't ended. No rate was checked for a precursor of Mo, Ru or Hf, on a native oxide, or for any precursor on a layer.", "In r²SCAN+rVV10, 39 bound states moved by 0.02 eV on average (1% of the binding), and by 0.2 eV at most. The tops of 34 fastest reactions moved by 0.11 eV (11% of the barrier): four were lower by 0.1 to 0.5 eV, and three were higher, the worst by 0.8 and 1.2 eV. Once a slower reaction's top fell by 0.5 eV, which made it the fastest. Both searches share their potentials and their rules for sites, so they can miss the same path.", "Four cases with cobalt's spin, three of them on its oxide, were repeated in VASP as r²SCAN+rVV10 single points. Of their 14 energies, 12 agree within 0.03 eV (by 1% of their mean size, on average). The other two are 0.4 and 1.1 eV higher in VASP (32% and 24%), which kept another spin in the first, and probably another electronic state in the second. Two repeats on the metal didn't finish.", "Outside the rates, energies are electronic ones, extrapolated to no smearing, with no zero-point, thermal or entropy terms and no spin–orbit coupling. They hold for this slab and coverage, and the slab's size wasn't varied for this case.", "The face is one ideal slab, without steps, defects or impurities other than any that its description names, and it carries one such molecule in each cell.", "These are calculated steps on ideal slabs, and no forecast of whether or where a film grows, even where the methods agree. A rule that we built on such steps called 22 of 50 published cases of selective deposition rightly (44%), where always saying “no selectivity” gets 25."], "doubts": ["Some of these results are doubtful; see the notes after them."], "binding": {"value": {"quantity": "adsorption energy, which is negative where it binds. With its sign turned it's the barrier to desorption, if none lies in the way of adsorption", "eV": {"r²SCAN+rVV10": -3.11, "optB88-vdW": -2.54, "rev-vdW-DF2": -2.57, "RPBE": -0.68}}, "relaxed_poses_above_the_lowest_in_r²SCAN+rVV10_eV": "0.00, 0.04 (it reacted), 0.04, 0.04, 0.08 (it reacted), 0.13. These are the relaxations' own energies, before any search for a lower magnetic state.", "held_by": "3 bonds between its Mo and the face's Co, 3 bonds between its O and the face's Co and 5 bonds between its Br and the face's Co", "shortest_distances_Å": {"its Mo to the face's Co": 2.41, "its O to the face's Co": 1.98, "its Br to the face's Co": 2.5}, "its_most_stretched_bond": "Mo–Br, by 21%", "states": {"the surface alone": {"bonded_neighbours_Å": {"Co62": "9 Co at 2.39 to 2.46", "Co63": "9 Co at 2.39 to 2.46"}, "bader_charges_e": {"Co62": -0.02, "Co63": -0.02}, "moments_muB": {"cell": 114.57, "Co62": 1.8, "Co63": 1.8}, "work_function_eV": 5.11, "d_band_centres_from_the_fermi_level_eV": {"Co62": -1.72, "Co63": -1.72}, "cell's_moment_by_method_muB": {"r²SCAN+rVV10": 114.6, "rev-vdW-DF2": 106.6, "optB88-vdW": 106.2, "RPBE": 107.5}, "dipole_e_Å": 0.02}, "the free molecule": {"bonded_neighbours_Å": {"Mo65": "O67 1.68, O66 1.68, Br68 2.39, Br69 2.39"}, "bader_charges_e": {"Mo65": 2.33}, "homo_lumo_gap_eV": {"r²SCAN+rVV10": 3.8}}, "the bound molecule": {"bonded_neighbours_Å": {"Co62": "O67 1.98, 9 Co at 2.34 to 2.61, Mo65 2.41", "Co63": "9 Co at 2.41 to 2.55, Br69 2.50, Mo65 2.63", "Mo65": "O66 1.68, O67 1.94, Co62 2.41, Co63 2.63, Co58 2.80, Br68 2.62, Br69 2.90"}, "bader_charges_e": {"Co62": 0.04, "Co63": 0.03, "Mo65": 1.71, "sum over the atoms from the gas": -1.15}, "moments_muB": {"cell": 114.56, "Co62": 1.54, "Co63": 1.66, "Mo65": -0.55}, "work_function_eV": 5.0, "dipole_e_Å": 0.07}}, "vibrations": {"method": "r²SCAN+rVV10, harmonic, with imaginary wavenumbers written as negative", "moving_atoms": "Br2MoO2", "zero_point_energy_less_the_reactants_eV": -0.01, "wavenumbers_per_cm": [977, 532, 364, 303, 229, 183, 159, 138, 129, 107, 91, 78, 69, 47, 43]}, "positions_Å": "Co53 3.68 0.71 12.04; Co57 6.16 0.70 12.05; Co58 4.84 2.84 11.96; Co59 3.67 5.00 12.02; Co61 8.66 0.71 12.10; Co62 7.45 2.88 11.92; Co63 6.21 4.93 12.15; Co64 4.94 7.14 12.04; Mo65 6.56 3.23 14.13; O66 7.56 3.98 15.25; O67 7.34 1.60 13.43; Br68 4.25 2.03 14.36; Br69 4.89 5.60 14.17"}, "reactions": [{"sort": "scission of its Mo–Br bond", "equation": "MoO₂Br₂ → MoO₂Br* + Br*", "reacting_bonds": {"where_the_path's_search_began": "with only the ligand brought to a Co atom bonded to nine Co", "bonds_to_break": ["Mo65–Br68"], "pairs_that_the_search_drew_together": ["Br68–Co49"]}, "outcome": "One saddle was found on the path. The product has a lower form, which a learned potential found and DFT relaxed, and the way to it wasn't calculated. The reaction energy is that form's.", "values": [{"quantity": "barrier, from the bound molecule to the highest saddle", "eV": {"r²SCAN+rVV10": 0.07, "optB88-vdW": -0.14, "rev-vdW-DF2": -0.12, "RPBE": -0.07}}, {"quantity": "energy of the highest saddle, from the reactants apart", "eV": {"r²SCAN+rVV10": -3.04, "optB88-vdW": -2.68, "rev-vdW-DF2": -2.69, "RPBE": -0.75}}, {"quantity": "reaction energy with all the products on the surface, from the reactants apart", "eV": {"r²SCAN+rVV10": -3.38, "optB88-vdW": -2.88, "rev-vdW-DF2": -2.87, "RPBE": -1.09}}], "notes": ["In the potential, 17 of the 22 paths that were found reached the product with no saddle."], "states": [{"state": "the path's start", "is": "a minimum", "energy_eV": -3.05, "lengths_Å": {"Mo65–Br68": 2.82, "Br68–Co49": 2.59}, "bonded_neighbours_Å": {"Co49": "9 Co at 2.41 to 2.50, Br68 2.59", "Mo65": "O67 1.78, O66 1.78, Co53 2.35, Co58 2.57, Co54 2.57, Br68 2.82, Br69 2.82", "Br68": "Co52 2.54, Co49 2.59, Mo65 2.82"}, "bader_charges_e": {"Co49": 0.12, "Mo65": 1.65, "Br68": -0.51, "sum over the atoms from the gas": -1.23}, "moments_muB": {"cell": 114.85, "Co49": 1.82, "Mo65": -0.31, "Br68": 0.05}, "work_function_eV": 4.89, "dipole_e_Å": 0.12, "other_bonds_since_the_reactants": "Co52–Br68, Co53–Mo65, Co54–Mo65, Co54–O67, Co56–Br69, Co57–Br69, Co58–Mo65 and Co58–O66 formed"}, {"state": "the saddle", "is": "a saddle", "energy_eV": -3.04, "lengths_Å": {"Mo65–Br68": 3.02, "Br68–Co49": 2.54}, "imaginary_wavenumber_per_cm": 37, "bonded_neighbours_Å": {"Co49": "9 Co at 2.40 to 2.49, Br68 2.54", "Mo65": "O66 1.77, O67 1.78, Co53 2.35, Co58 2.57, Co54 2.58, Br69 2.72, Br68 3.02", "Br68": "Co52 2.51, Co49 2.54, Mo65 3.02"}, "bader_charges_e": {"Co49": 0.13, "Mo65": 1.65, "Br68": -0.51, "sum over the atoms from the gas": -1.23}, "moments_muB": {"cell": 114.85, "Co49": 1.82, "Mo65": -0.29, "Br68": 0.07}, "work_function_eV": 4.87, "dipole_e_Å": 0.13, "other_bonds_since_the_reactants": "Co52–Br68, Co53–Mo65, Co54–Mo65, Co54–O67, Co56–Br69, Co57–Br69, Co58–Mo65 and Co58–O66 formed"}, {"state": "the path's end", "is": "a minimum", "energy_eV": -3.26, "lengths_Å": {"Mo65–Br68": 3.76, "Br68–Co49": 2.52}, "bonded_neighbours_Å": {"Co49": "9 Co at 2.41 to 2.53, Br68 2.52", "Mo65": "O67 1.76, O66 1.76, Co53 2.40, Co58 2.59, Co54 2.66, Br69 2.42", "Br68": "Co64 2.42, Co52 2.51, Co49 2.52"}, "bader_charges_e": {"Co49": 0.14, "Mo65": 1.78, "Br68": -0.45, "sum over the atoms from the gas": -1.0}, "moments_muB": {"cell": 114.63, "Co49": 1.84, "Mo65": -0.24, "Br68": 0.09}, "work_function_eV": 5.24, "dipole_e_Å": -0.04, "other_bonds_since_the_reactants": "Co52–Br68, Co53–Mo65, Co54–Mo65, Co54–O67, Co58–Mo65, Co58–O66 and Co64–Br68 formed"}, {"state": "the settled product", "bonded_neighbours_Å": {"Co49": "O67 2.00, 9 Co at 2.43 to 2.64, Mo65 2.79", "Mo65": "O67 1.76, O66 1.86, Co53 2.28, Co54 2.63, Co49 2.79, Co58 2.86, Br69 2.42", "Br68": "Co63 2.45, Co64 2.48, Co52 2.52"}, "bader_charges_e": {"Co49": 0.27, "Mo65": 1.71, "Br68": -0.44}, "moments_muB": {"cell": 114.73, "Co49": 1.86, "Mo65": -0.33, "Br68": 0.09}, "work_function_eV": 5.08, "dipole_e_Å": 0.03}], "vibrations_at_its_top": {"method": "r²SCAN+rVV10, harmonic, with imaginary wavenumbers written as negative", "moving_atoms": "Br2MoO2", "zero_point_energy_less_the_reactants_eV": -0.01, "wavenumbers_per_cm": [796, 761, 355, 312, 283, 209, 171, 158, 139, 103, 80, 78, 60, 57, -24]}, "positions_Å": {"the saddle": "Co49 1.21 0.70 12.04; Co52 2.48 -1.42 12.02; Co53 3.70 0.71 11.84; Co54 2.38 2.88 12.20; Co56 4.91 -1.41 12.05; Co57 6.17 0.67 12.06; Co58 4.98 2.89 12.16; Mo65 3.72 1.62 14.00; O66 5.08 2.74 14.11; O67 2.26 2.63 14.13; Br68 1.62 -0.55 14.21; Br69 5.43 -0.47 14.37", "the settled product": "Co49 1.21 0.80 12.29; Co52 2.47 -1.41 12.03; Co53 3.74 0.63 11.96; Co54 2.44 2.90 11.91; Co58 4.94 2.84 12.04; Co59 3.66 5.00 12.12; Co63 1.25 -3.55 12.03; Co64 -0.02 -1.40 12.03; Mo65 3.29 1.56 14.00; O66 3.61 3.34 13.56; O67 1.58 1.21 14.21; Br68 1.17 -2.18 14.05; Br69 4.85 0.62 15.59"}}, {"sort": "scission of its Mo–O bond", "equation": "MoO₂Br₂ → MoOBr₂* + O*", "outcome": "DFT joined no sound path from the reactants to the product. Nor did it find a saddle near the proposed top. The product has a lower form, which a learned potential found and DFT relaxed, and the way to it wasn't calculated. The reaction energy is that form's.", "doubts": ["Some of these results are doubtful; see the notes after them."], "values": [{"quantity": "barrier, from the bound molecule to the constrained top", "eV": {"r²SCAN+rVV10": 0.73, "optB88-vdW": 0.59, "rev-vdW-DF2": 0.63, "RPBE": 0.73}, "agreement": "The slab's 3 methods with dispersion span 0.14 eV, or 19% of r²SCAN+rVV10's value."}, {"quantity": "energy of the constrained top, from the reactants apart", "eV": {"r²SCAN+rVV10": -2.38, "optB88-vdW": -1.95, "rev-vdW-DF2": -1.94, "RPBE": 0.05}}, {"quantity": "reaction energy with all the products on the surface, from the reactants apart", "eV": {"r²SCAN+rVV10": -2.5, "optB88-vdW": -2.06, "rev-vdW-DF2": -2.06, "RPBE": -0.3}}], "states": [{"state": "the constrained top", "lengths_Å": {"Mo65–O67": 2.51, "Mo65–Co52": 2.46, "O67–Co64": 1.9}, "bonded_neighbours_Å": {"Co52": "O67 1.90, 9 Co at 2.33 to 2.60, Mo65 2.46", "Co64": "O67 1.90, 9 Co at 2.43 to 2.54", "Mo65": "O66 1.74, O67 2.51, Co56 2.43, Co52 2.46, Co51 2.63, Co53 3.05, Br69 2.61, Br68 2.62", "O67": "Co52 1.90, Co64 1.90, Co63 1.92, Mo65 2.51"}, "bader_charges_e": {"Co52": 0.15, "Co64": 0.26, "Mo65": 1.4, "O67": -1.06}, "moments_muB": {"cell": 116.32, "Co52": 1.7, "Co64": 1.89, "Mo65": 0.32, "O67": 0.19}, "work_function_eV": 4.79, "dipole_e_Å": 0.17}, {"state": "the settled product", "bonded_neighbours_Å": {"Co54": "O67 1.87, 9 Co at 2.40 to 2.55", "Mo65": "O66 1.67, Co55 2.34, Co60 2.83, Co56 2.84, Co51 2.86, Br69 2.57, Br68 2.58", "O67": "Co53 1.85, Co49 1.85, Co54 1.87"}, "bader_charges_e": {"Co54": 0.31, "Mo65": 1.44, "O67": -1.02}, "moments_muB": {"cell": 115.01, "Co54": 1.9, "Mo65": -0.51, "O67": 0.24}, "work_function_eV": 4.93, "dipole_e_Å": 0.11}], "notes_on_the_results": {"doubts": ["Its top is no saddle, but a structure on the way that stands in for one, so it's rough."]}}], "rates": {"about": "Rates are by transition-state theory, from each named method's energies on r²SCAN+rVV10's structures, with a value for each temperature. The spread is the range of the methods' logarithms. rev-vdW-DF2 and optB88-vdW are close kin, so their agreement shows little. Gases are ideal, with their translation, rigid rotation, symmetry number and spin. Calculated vibrations are r²SCAN+rVV10's harmonic ones, of the whole molecule and of the surface's light atoms that it engages. A small imaginary one counts as real, and any under 50 cm⁻¹ is raised to that. Estimated vibrations come from a rule of ours, which turns a gas's rigid motions into soft vibrations and is fitted to calculated ones, so their prefactors are only typical ones. On 919 calculated states, most of them outside that fit, it misses the free energy's thermal part by 12% on average (about 13-fold in a rate at 280 °C), and by far more with bulky ligands, so it's shifted to match a like calculated state where there is one. Every site is taken to cover 0.2 nm², to match the calculated one, to ignore its neighbours and to trap each molecule that strikes it while it's empty. Desorption follows from that by detailed balance. “At once” marks a constant over kT/h, about 10¹³ s⁻¹, where this theory fails and no spread is given. A reaction's rate is how fast an unreacted site is converted for good, if that were its only reaction. A product can fall back until its by-product leaves, or until a further step uses it up, which is assumed to take a second. Only the time that a site spends unreacted is counted, so a rate can exceed that step's. The rate includes the wait for a molecule, so it can't exceed the collisions, and methods that all reach that limit may still differ on the barrier. Tunnelling, other conformers and a weakly bound molecule's free gliding are left out, so the spread isn't the whole error. These are single steps on an ideal face, and not rates of growth.", "celsius": [150, 250, 350, 450], "gas_pressure_Pa": 10, "log10_collisions_with_a_site_per_second": [4.2, 4.1, 4.1, 4.1], "the_whole_molecule": {"vibrations": "calculated", "entropy_of_adsorption_J_per_mol_K_at_250_C_and_1_bar": -182, "desorption": {"log10_prefactor_per_second_at_250_C": 17.4, "arrhenius_activation_energy_eV_at_250_C": {"r²SCAN+rVV10": 3.02, "rev-vdW-DF2": 2.48, "optB88-vdW": 2.45}, "log10_rate_constant_per_second": {"r²SCAN+rVV10": [-18.6, -11.7, -7.0, -3.7], "rev-vdW-DF2": [-12.2, -6.5, -2.7, 0.1], "optB88-vdW": [-11.8, -6.2, -2.4, 0.3], "spread": [6.8, 5.5, 4.6, 4.0]}}, "log10_share_of_sites_taken_if_it_did_not_react": {"r²SCAN+rVV10": [0.0, 0.0, 0.0, 0.0], "rev-vdW-DF2": [0.0, 0.0, 0.0, 0.0], "optB88-vdW": [0.0, 0.0, 0.0, 0.0], "spread": [0.0, 0.0, 0.0, 0.0]}}, "reactions": [{"equation": "MoO₂Br₂ → MoO₂Br* + Br*", "note": "By r²SCAN+rVV10 at 150 °C its product mostly falls back, so its rate rests on the assumed further step, and would be higher if that is quicker, as when its parts move apart on the metal or one of them desorbs.", "vibrations": "calculated", "over_its_transition_state_from_the_bound_molecule": {"log10_prefactor_per_second_at_250_C": 11.9, "arrhenius_activation_energy_eV_at_250_C": {"r²SCAN+rVV10": 0.07}, "log10_rate_constant_per_second": {"r²SCAN+rVV10": [11.1, 11.2, 11.3, 11.4], "rev-vdW-DF2": ["at once", "at once", 12.9, 12.7], "optB88-vdW": ["at once", "at once", 13.0, 12.9], "spread": [null, null, 1.7, 1.5]}}, "log10_reverse_rate_constant_per_second": {"r²SCAN+rVV10": [8.2, 9.0, 9.5, 9.9], "rev-vdW-DF2": [10.1, 10.5, 10.8, 11.0], "optB88-vdW": [9.9, 10.3, 10.6, 10.8], "spread": [1.9, 1.5, 1.3, 1.1]}, "log10_rate_of_first_reaching_its_product_per_site_per_second": {"r²SCAN+rVV10": [4.2, 4.1, 4.1, 4.1], "rev-vdW-DF2": [4.2, 4.1, 4.1, 4.1], "optB88-vdW": [4.2, 4.1, 4.1, 4.1], "spread": [0.0, 0.0, 0.0, 0.0]}, "log10_rate_per_site_per_second_if_it_were_the_only_reaction": {"r²SCAN+rVV10": [2.8, 2.2, 1.8, 1.5], "rev-vdW-DF2": [3.2, 2.5, 2.1, 1.7], "optB88-vdW": [3.6, 2.9, 2.4, 2.0], "spread": [0.8, 0.7, 0.6, 0.5]}}, {"equation": "MoO₂Br₂ → MoOBr₂* + O*", "note": "A constrained structure stands in for its transition state, so its rate is rough. By r²SCAN+rVV10 at 150 °C its product mostly falls back, so its rate rests on the assumed further step, and would be higher if that is quicker, as when its parts move apart on the metal or one of them desorbs.", "vibrations": "calculated and estimated", "over_its_transition_state_from_the_bound_molecule": {"log10_prefactor_per_second_at_250_C": 11.9, "log10_rate_constant_per_second": {"r²SCAN+rVV10": [3.2, 4.9, 6.0, 6.8], "rev-vdW-DF2": [4.4, 5.9, 6.8, 7.5], "optB88-vdW": [4.9, 6.2, 7.1, 7.8], "spread": [1.7, 1.3, 1.1, 1.0]}}, "log10_rate_per_site_per_second_if_it_were_the_only_reaction": {"r²SCAN+rVV10": [-7.6, -6.2, -5.3, -4.6], "rev-vdW-DF2": [-6.4, -5.2, -4.4, -3.9], "optB88-vdW": [-6.1, -5.0, -4.2, -3.7], "spread": [1.5, 1.2, 1.1, 0.9]}}]}, "notes_on_the_results": {"doubts": ["The bound molecule has a bond far longer than in the gas (Mo–Br, by 21%), so it's only loosely called whole."]}, "run_times": ["placing of the adsorbate's starts, by geometry alone: 2 s on 4 vCPUs (Intel Xeon).", "relaxations with a learned potential, and not DFT, 2 runs (69 atoms): 2 to 29 s each on one shared H100.", "anneals by molecular dynamics, and relaxations with a learned potential, and not DFT, 3 runs (69 atoms): 15 to 75 s each on one shared H100.", "search for poses with the learned potential PET-MAD-S 1.6.0 and D3 (69 atoms): 549 s on 16 vCPUs (AMD EPYC).", "search for poses with the learned potential PET-OMat-S 1.0.0 and D3 (69 atoms): 502 s on 16 vCPUs (AMD EPYC).", "r²SCAN+rVV10 relaxation in our DFT code, with the learned potential PET-OMat choosing the steps (64 atoms): 371 s on 16 vCPUs (AMD EPYC).", "r²SCAN+rVV10 single point in our DFT code, with a search for lower electronic states, 9 runs (64 to 69 atoms): 333 to 2,711 s each on 16 vCPUs (AMD EPYC, Intel Xeon).", "r²SCAN+rVV10 relaxation of a molecule in our DFT code, with the learned potential PET-MAD choosing the steps (5 atoms): 19 s on 8 vCPUs (AMD EPYC).", "r²SCAN+rVV10 single point of a molecule in our DFT code, with a search for lower electronic states (5 atoms): 58 s on 8 vCPUs (Intel Xeon).", "r²SCAN+rVV10 relaxation in our DFT code, with the learned potential PET-MAD choosing the steps, 9 runs (69 atoms): 695 to 4,286 s each on 16 vCPUs (AMD EPYC, Intel Xeon).", "search for the step's paths with the learned potential PET-MAD and D3(BJ), 2 runs (69 atoms): 1,095 to 1,654 s each on 32 vCPUs (AMD EPYC).", "r²SCAN+rVV10 search for saddles and their ends in our DFT code, with the learned potential PET-MAD choosing the steps, 2 runs (69 atoms): 6,852 to 54,093 s each on 32 vCPUs (AMD EPYC, Intel Xeon).", "rev-vdW-DF2 single point in our DFT code, with a search for lower electronic states, 6 runs (64 to 69 atoms): 139 to 553 s each on 16 vCPUs (AMD EPYC, Intel Xeon).", "optB88-vdW single point in our DFT code, with a search for lower electronic states, 6 runs (64 to 69 atoms): 136 to 899 s each on 16 vCPUs (AMD EPYC, Intel Xeon).", "RPBE single point in our DFT code, with a search for lower electronic states, 6 runs (64 to 69 atoms): 123 to 613 s each on 16 vCPUs (AMD EPYC, Intel Xeon).", "rev-vdW-DF2 single point of a molecule in our DFT code, with a search for lower electronic states (5 atoms): 26 s on 8 vCPUs (AMD EPYC).", "optB88-vdW single point of a molecule in our DFT code, with a search for lower electronic states (5 atoms): 45 s on 8 vCPUs (Intel Xeon).", "RPBE single point of a molecule in our DFT code, with a search for lower electronic states (5 atoms): 24 s on 8 vCPUs (AMD EPYC).", "rev-vdW-DF2 single points on 3 structures in our DFT code, with a search for lower electronic states (69 atoms): 704 s on 16 vCPUs (AMD EPYC).", "optB88-vdW single points on 3 structures in our DFT code, with a search for lower electronic states (69 atoms): 548 s on 16 vCPUs (AMD EPYC).", "RPBE single points on 3 structures in our DFT code, with a search for lower electronic states (69 atoms): 2,156 s on 16 vCPUs (Intel Xeon).", "search for the lowest product with the learned potential PET-MAD and D3(BJ) (69 atoms): 445 s on 16 vCPUs (AMD EPYC).", "r²SCAN+rVV10 search near a path's top in our DFT code, with the learned potential PET-MAD choosing the steps (69 atoms): 5,052 s on 16 vCPUs (Intel Xeon).", "r²SCAN+rVV10 force constants by finite differences in our DFT code, 3 runs (69 atoms): 3,315 to 5,104 s each on 16 vCPUs (AMD EPYC, Intel Xeon).", "r²SCAN+rVV10 force constants by finite differences in our DFT code (5 atoms): 104 s on 8 vCPUs (AMD EPYC)."]}